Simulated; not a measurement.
{"material": "amorphous SiO₂/largely crystalline HfO₂ with an oxide layer of Pr, at 3.6×10¹⁴ cations/cm²", "family": "thinner and thicker dipole layers between amorphous silica and largely crystalline hafnia", "design": {"dopant": "Pr", "codopant": null, "share": 50, "cations": 4}, "added_cations_1e14_per_cm2": {"Pr": 3.63}, "method": "Learned potentials made this structure. NEP89 quenched the two films, and PET-MAD relaxed them, and then, with every mass set to 25 u, melted the middle of the stack at 5000 K, held it at 3200 K for 4.5 ps, cooled it to 1400 K in 9 ps and then to 100 K, and relaxed it. r²SCAN in our DFT code at 500 eV (PAW, Γ point, dipole correction) then relaxed it for up to 12 steps, towards 0.12 eV/Å. Atoms tagged 0 stayed where the potentials put them, and those tagged 2 moved as one body. The undoped stacks' and crystalline oxides' values were calculated beforehand in our DFT code, with the same PAW files. A threshold shift is the vacuum step of a blank, which is the same stack with a layer of HfO₂, less this stack's. The learned potential is poor for open 4f shells, so it melted La in place of Pr, and only the DFT relaxation tells the two apart. There Pr is trivalent, with its 4f electrons held in the core, so their levels are left out of the gap. The blank's layer has as many cations as this one. What HSE06 adds to the blank is taken from a blank with eight. No cell was tested for whether bonds still join the silica to the hafnia.", "check_against_measurements": "At this dose the method failed its check. With La, Al and Y, mean shifts from the blank were 0.165 V off, where predicting no shift gives 0.166, though the three came out in the measured order. From the stack with no layer, which wasn't the check's zero, they were 0.05 V off. The measured values were interpolated or scaled from other doses, and the other elements and quantities are unchecked at this one. No measured shift was compared for Pr.", "limits": "There is no silicon channel, gate metal or fixed charge, and the layer was put at the interface by hand. The potentials have no explicit long-range electrostatics. PET-MAD's energies favour large dipoles more than r²SCAN's do, so it probably exaggerates differences between layers. The slab's free faces can set its gap. The melt's height is fixed by an assumed volume for each oxide, which the added thickness mostly repeats.", "note": "This is one small glass. Its step scatters from glass to glass by 0.6 to 1.2 V, depending on the layer, so only the mean of many is a prediction. A state's shares are as our DFT code divides it among the atoms, and another division would give other shares.", "caution": "Some of these results are doubtful; see the notes after them.", "zero_of_the_shifts": "The blank only adds HfO₂ to HfO₂, which should shift nothing, yet its vacuum step lies 0.21 ± 0.05 V from that of the stack with no layer, for an unknown cause. So the zero of these shifts is unsure by about that much, and those from the blank were mostly more negative than the measured ones.", "threshold_shift_of_all_cells_V": {"mean": -0.309, "standard_error": 0.072, "cells": 127, "mean_from_the_stack_with_no_layer": -0.095}, "r2SCAN": {"vacuum_step_hafnia_less_silica_eV": -1.602, "slab_gap_eV": 3.995, "highest_filled_state_shares": {"O": 0.93, "Si": 0.01, "Hf": 0.05, "Pr": 0.01}, "lowest_empty_state_shares": {"O": 0.43, "Si": 0.01, "Hf": 0.34, "Pr": 0.21}, "threshold_shift_V": 0.91, "largest_force_left_eV_per_angstrom": 0.088, "dopants": {"Pr": {"effective_coordination_number": 5.11, "oxygen_bond_angstrom": 2.395, "share_of_its_oxygens_on_Si": 0.57, "share_of_its_oxygens_on_Hf": 0.67}}, "Si_O_Si_bridges": 41, "oxygens_on_one_Si": 14, "O_O_bonds": 0}, "structure_from_the_learned_potentials": {"cell_angstrom": [10.5, 10.5, 28.0], "elements": "O Si O O Si O O O O O O O Si Si O O Si Si O O Si O O O O O O Si Si O Si Si O Si Si Si O Si O O O Si Si O O O O O Si Si O O Si Si O O O O O O Si O O O O Si O O O O Si O O O O Hf O O Hf O O O O O O O Hf O O O O O O Hf O O O O Hf O O O Hf Hf O O Hf Hf O O O O O O O O Hf O Hf O Hf Hf O Hf O Hf O Hf O Hf Hf O Hf O O Hf O Hf Hf O O Hf O Hf O O Pr Pr O O Pr O O Pr", "tags": "1110101000100111000001001001111110110001010111110001001000010100101100101222221122111122212121221122121111222111111212221222212121112121222112111111111111", "positions_angstrom": [[1.58, 2.944, 9.272], [2.841, 6.258, 14.251], [10.338, 1.297, 10.247], [10.174, 3.996, 5.423], [4.335, 0.933, 10.54], [6.128, 1.006, 5.9], [5.876, 1.438, 10.539], [4.032, 7.667, 8.524], [0.287, 7.834, 7.738], [8.171, 8.088, 8.088], [9.097, 9.567, 16.608], [9.475, 1.37, 5.814], [5.433, 10.312, 6.795], [3.142, 3.299, 9.368], [9.737, 9.094, 10.078], [8.855, 10.396, 12.039], [9.619, 8.668, 8.488], [2.504, 10.096, 7.056], [2.319, 4.42, 5.801], [2.261, 8.677, 6.254], [0.765, 8.012, 6.194], [7.067, 7.063, 10.26], [1.303, 0.606, 6.683], [10.314, 9.224, 5.583], [7.345, 6.121, 12.86], [5.412, 8.695, 6.477], [7.575, 3.194, 5.724], [2.07, 1.459, 12.407], [4.895, 8.538, 13.92], [3.484, 4.059, 10.749], [6.372, 6.838, 11.748], [8.393, 2.742, 15.316], [10.006, 4.028, 10.073], [4.936, 7.294, 7.22], [4.018, 4.902, 12.024], [0.469, 2.751, 10.411], [6.409, 2.52, 8.027], [6.594, 1.3, 9.088], [6.242, 6.45, 7.667], [3.805, 1.819, 9.262], [8.523, 5.543, 8.646], [9.196, 0.193, 10.501], [10.264, 0.127, 6.468], [8.049, 0.841, 9.585], [1.157, 2.746, 11.896], [2.765, 5.813, 12.667], [5.094, 5.935, 11.397], [5.823, 8.2, 12.56], [9.132, 2.937, 6.131], [0.816, 5.0, 6.055], [6.099, 10.469, 8.278], [2.377, 7.98, 10.582], [6.217, 2.586, 6.402], [9.75, 4.507, 8.52], [7.417, 1.893, 14.392], [9.269, 3.171, 7.735], [0.504, 5.069, 7.653], [4.152, 6.164, 6.343], [0.719, 6.55, 5.49], [2.829, 4.854, 15.079], [3.755, 4.588, 6.574], [3.596, 1.487, 11.853], [2.544, 9.824, 8.648], [3.454, 4.271, 8.138], [0.552, 9.667, 14.38], [7.463, 6.754, 8.66], [1.527, 7.148, 14.649], [4.697, 4.076, 13.23], [3.888, 0.28, 6.654], [4.923, 3.544, 6.075], [3.332, 8.747, 9.572], [9.679, 10.195, 7.93], [4.096, 0.434, 18.877], [2.715, 2.365, 20.557], [10.49, 2.356, 20.752], [4.119, 7.606, 21.047], [2.748, 0.608, 22.508], [7.999, 0.608, 22.509], [2.322, 10.331, 15.091], [4.294, 9.816, 10.389], [10.483, 5.853, 20.756], [7.993, 4.107, 22.523], [2.053, 1.361, 16.414], [0.84, 2.646, 17.933], [3.54, 9.426, 13.742], [2.139, 1.617, 14.016], [9.366, 4.103, 21.048], [2.743, 4.105, 22.518], [0.309, 0.602, 22.567], [3.625, 9.538, 16.675], [2.707, 5.851, 20.56], [6.368, 8.62, 17.777], [7.957, 5.851, 20.562], [8.219, 6.043, 14.644], [7.966, 2.367, 20.562], [10.49, 9.351, 20.748], [9.668, 1.842, 15.832], [1.232, 5.101, 17.451], [1.457, 2.356, 22.14], [7.996, 7.604, 22.513], [9.345, 0.547, 18.922], [5.555, 7.611, 22.577], [5.232, 0.208, 17.226], [10.487, 8.185, 15.679], [1.461, 0.062, 11.94], [9.136, 4.231, 18.837], [4.119, 4.107, 21.047], [6.708, 2.359, 22.144], [5.236, 9.356, 20.756], [9.057, 4.141, 14.705], [6.927, 0.846, 18.107], [9.564, 6.431, 16.4], [6.725, 6.078, 15.928], [4.267, 5.85, 16.988], [4.274, 7.071, 14.434], [0.305, 7.604, 22.572], [0.153, 0.767, 17.429], [5.559, 0.607, 22.57], [9.371, 7.602, 21.044], [5.552, 4.107, 22.576], [8.082, 9.474, 18.384], [4.125, 0.609, 21.044], [2.744, 7.604, 22.515], [6.703, 5.856, 22.148], [5.24, 2.36, 20.755], [7.438, 3.138, 18.541], [5.233, 5.859, 20.761], [2.52, 9.134, 18.405], [2.714, 9.355, 20.559], [2.835, 5.818, 18.406], [10.123, 5.997, 18.258], [1.591, 0.388, 18.84], [1.456, 9.352, 22.14], [1.371, 7.38, 18.484], [7.966, 9.354, 20.56], [2.751, 2.108, 18.349], [0.302, 4.103, 22.574], [9.376, 0.604, 21.042], [6.706, 9.356, 22.142], [6.366, 4.749, 18.488], [9.113, 7.684, 18.879], [1.452, 5.851, 22.144], [4.033, 7.543, 18.893], [5.894, 6.577, 17.72], [3.54, 3.968, 18.88], [5.908, 9.379, 14.901], [0.909, 8.522, 12.135], [1.052, 3.455, 15.58], [4.542, 2.027, 16.819], [9.076, 7.826, 14.24], [5.072, 4.002, 15.414], [1.154, 9.454, 16.811], [7.499, 3.244, 16.577], [8.033, 10.162, 14.099]]}, "structure_after_r2SCAN": {"cell_angstrom": [10.5, 10.5, 28.0], "elements": "O Si O O Si O O O O O O O Si Si O O Si Si O O Si O O O O O O Si Si O Si Si O Si Si Si O Si O O O Si Si O O O O O Si Si O O Si Si O O O O O O Si O O O O Si O O O O Si O O O O Hf O O Hf O O O O O O O Hf O O O O O O Hf O O O O Hf O O O Hf Hf O O Hf Hf O O O O O O O O Hf O Hf O Hf Hf O Hf O Hf O Hf O Hf Hf O Hf O O Hf O Hf Hf O O Hf O Hf O O Pr Pr O O Pr O O Pr", "tags": "1110101000100111000001001001111110110001010111110001001000010100101100101222221122111122212121221122121111222111111212221222212121112121222112111111111111", "positions_angstrom": [[1.57, 2.894, 9.225], [2.826, 5.994, 14.142], [10.288, 1.306, 10.199], [10.174, 3.996, 5.423], [4.319, 0.884, 10.476], [6.128, 1.006, 5.9], [5.835, 1.451, 10.511], [4.032, 7.667, 8.524], [0.287, 7.834, 7.738], [8.171, 8.088, 8.088], [8.899, 9.126, 16.263], [9.475, 1.37, 5.814], [5.433, 10.312, 6.795], [3.138, 3.228, 9.302], [9.755, 9.065, 10.062], [8.926, 10.263, 12.016], [9.619, 8.668, 8.488], [2.504, 10.096, 7.056], [2.319, 4.42, 5.801], [2.261, 8.677, 6.254], [0.765, 8.012, 6.194], [7.083, 7.067, 10.248], [1.303, 0.606, 6.683], [10.314, 9.224, 5.583], [7.32, 5.833, 12.666], [5.412, 8.695, 6.477], [7.575, 3.194, 5.724], [2.021, 1.314, 12.269], [4.817, 8.337, 13.866], [3.526, 3.951, 10.676], [6.374, 6.721, 11.691], [8.353, 2.345, 14.993], [10.037, 4.048, 10.072], [4.936, 7.294, 7.22], [4.049, 4.828, 11.912], [0.464, 2.734, 10.37], [6.409, 2.52, 8.027], [6.594, 1.3, 9.088], [6.242, 6.45, 7.667], [3.785, 1.745, 9.18], [8.523, 5.543, 8.646], [9.2, 0.17, 10.501], [10.264, 0.127, 6.468], [8.015, 0.784, 9.621], [1.15, 2.668, 11.853], [2.748, 5.648, 12.548], [5.018, 5.976, 11.293], [5.963, 8.061, 12.656], [9.132, 2.937, 6.131], [0.816, 5.0, 6.055], [6.099, 10.469, 8.278], [2.358, 7.901, 10.529], [6.217, 2.586, 6.402], [9.75, 4.507, 8.52], [7.397, 1.476, 14.08], [9.269, 3.171, 7.735], [0.504, 5.069, 7.653], [4.152, 6.164, 6.343], [0.719, 6.55, 5.49], [2.784, 4.544, 14.886], [3.755, 4.588, 6.574], [3.561, 1.415, 11.786], [2.544, 9.824, 8.648], [3.454, 4.271, 8.138], [0.446, 9.332, 14.154], [7.463, 6.754, 8.66], [1.526, 6.884, 14.557], [4.809, 4.014, 13.064], [3.888, 0.28, 6.654], [4.923, 3.544, 6.075], [3.311, 8.719, 9.566], [9.679, 10.195, 7.93], [3.992, 0.006, 18.552], [2.6, 1.94, 20.234], [10.375, 1.931, 20.428], [4.005, 7.181, 20.724], [2.633, 0.183, 22.184], [7.884, 0.183, 22.185], [2.198, 10.019, 14.857], [4.312, 9.762, 10.37], [10.368, 5.428, 20.433], [7.878, 3.682, 22.199], [1.965, 1.009, 16.198], [0.776, 2.296, 17.696], [3.493, 9.203, 13.527], [2.058, 1.373, 13.882], [9.251, 3.678, 20.724], [2.628, 3.68, 22.194], [0.194, 0.176, 22.243], [3.454, 9.154, 16.387], [2.592, 5.426, 20.236], [6.262, 8.158, 17.545], [7.842, 5.426, 20.238], [8.208, 5.647, 14.427], [7.851, 1.942, 20.238], [10.375, 8.926, 20.425], [9.607, 1.464, 15.579], [1.144, 4.698, 17.164], [1.342, 1.931, 21.816], [7.881, 7.179, 22.189], [9.196, 0.151, 18.618], [5.44, 7.186, 22.254], [5.151, -0.227, 16.826], [10.41, 7.81, 15.466], [1.416, -0.053, 11.754], [9.035, 3.798, 18.52], [4.004, 3.682, 20.723], [6.593, 1.934, 21.821], [5.121, 8.93, 20.432], [9.052, 3.742, 14.408], [6.824, 0.418, 17.745], [9.518, 6.02, 16.109], [6.712, 5.667, 15.722], [4.256, 5.427, 16.746], [4.234, 6.866, 14.353], [0.19, 7.179, 22.248], [0.068, 0.465, 17.215], [5.444, 0.182, 22.246], [9.256, 7.177, 20.721], [5.437, 3.682, 22.252], [7.966, 9.047, 18.062], [4.01, 0.184, 20.72], [2.629, 7.179, 22.191], [6.588, 5.431, 21.824], [5.126, 1.935, 20.431], [7.37, 2.644, 18.196], [5.118, 5.434, 20.437], [2.396, 8.764, 18.115], [2.599, 8.929, 20.235], [2.749, 5.421, 18.089], [10.042, 5.568, 17.979], [1.482, 0.018, 18.608], [1.341, 8.926, 21.816], [1.247, 6.983, 18.145], [7.851, 8.929, 20.236], [2.705, 1.693, 18.06], [0.187, 3.678, 22.25], [9.261, 0.178, 20.718], [6.591, 8.931, 21.818], [6.254, 4.209, 18.198], [8.995, 7.253, 18.553], [1.337, 5.426, 21.82], [3.905, 7.142, 18.596], [5.869, 6.123, 17.51], [3.443, 3.569, 18.564], [5.721, 9.252, 14.919], [0.746, 8.385, 11.961], [0.976, 3.093, 15.337], [4.472, 1.609, 16.479], [9.075, 7.43, 13.963], [5.034, 3.632, 15.246], [0.986, 9.148, 16.581], [7.421, 2.866, 16.227], [7.938, 9.74, 13.952]]}, "notes_on_the_results": {"known_limit": "Where our DFT code holds a lanthanide's 4f shell in the core, it uses pslibrary's PAW files with an added f projector. That projector was set by agreement with VASP, so a repeat in VASP isn't wholly independent. "}, "run_times": ["melt and quench of 2 cells with the learned potential PET-MAD, 64 runs (154 atoms): 2,975 to 7,373 s each on 4 vCPUs (AMD EPYC, Intel Xeon).", "r²SCAN relaxation in our DFT code, 128 runs (154 atoms): 126 to 710 s each on 16 vCPUs (AMD EPYC, Intel Xeon).", "HSE06 single point in our DFT code, 4 runs (154 atoms): 412 to 942 s each on 16 vCPUs (AMD EPYC, Intel Xeon)."]}